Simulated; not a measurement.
{"formula": "FeNbO4", "space_group": "I-4m2", "property": "refractive index and optical absorption", "method": {"name": "r²SCAN+U by independent particles, moved to HSE06's gap, without excitons, local fields, phonons or spin–orbit coupling", "program": "dft", "known_error": "We have no test on magnets, and in our tests on 54 other crystals with direct gaps over 1.2 eV, it missed the refractive index measured below the gap by 3% on average."}, "notes": ["In a magnet one shift for all transitions is crude, and those within an ion's own shell, which colour many such crystals, are missing.", "The onsets share the error of HSE06's gap. In our tests on 44 magnetic insulators of 3d metals, HSE06 missed the measured gap, mostly an edge of absorption, by 0.7 eV on average, and was usually too wide.", "The remaining notes are on the crystal's structure and ground state.", "In our tests on oxides, the gap in r²SCAN with a U missed measured ones by 0.5 eV on average, and was about as often too wide as too narrow.", "r²SCAN+U can choose the wrong magnetic order, or give one to a crystal that really has none."], "caution": "Some of these results are doubtful; see the notes after them.", "values": {"refractive_index_at_long_wavelengths": 2.25, "electronic_permittivity": 5.08, "refractive_index_at_589_nm": 2.36, "refractive_index_at_589_nm_by_polarisation": {"across c": 2.37, "along c": 2.34}, "birefringence_at_long_wavelengths": 0.005, "birefringence_at_589_nm": 0.023, "abbe_number": 16, "onset_of_direct_absorption_at_1_per_μm_eV": 3.52, "onset_above_band_gap_eV": 0.69, "onset_of_direct_absorption_at_10_per_μm_eV": 3.98, "direct_absorption_at_589_nm_per_μm": 0, "efficiency_of_an_ideal_solar_cell_0.5_μm_thick_by_direct_absorption_percent": 1.2}, "structure": {"cell": {"a": 3.867, "c": 9.918}, "sites": [["Fe", "2a", 0, 0, 0], ["Nb", "2c", 0, 0.5, 0.25], ["O", "4e", 0, 0, 0.2121], ["O", "4f", 0, 0.5, 0.0494]], "relaxed_in": "r²SCAN+U (U = 2.5 eV on Fe)", "starting_structure": "a calculated one from the Materials Project"}, "ground_state": {"method": "r²SCAN+U", "program": "dft", "energy_above_hull_meV_per_atom": 43, "magnetic_order": "antiferromagnetic"}, "notes_on_the_results": {"notes": ["Every transition is moved up by 0.90 eV, which makes the least direct gap 2.83 eV, as in HSE06. That is also its band gap.", "The transition across r²SCAN+U's least direct gap is forbidden or nearly so: its Kane energy 2|p|²/m is under 0.01 eV. The first transition at that point whose mean Kane energy is 1 eV or more lies 1.31 eV higher.", "Direct absorption that is under 1 per μm, but can still matter in a thick piece, begins at the least direct gap of 2.83 eV.", "Some polarisation reaches 1 per μm at 3.50 eV, and at 3.97 eV all of them do, a spread of 0.47 eV. By axis, it is first reached at 3.51 eV across c and 3.97 eV along c.", "Up to 10 eV, the mean ε₂, smoothed by 0.1 eV, has a peak of 8.0 at 5.1 eV.", "Sunlight (AM1.5G) offers 2.9 mA/cm² above the band gap of 2.83 eV, of which a film 500 nm thick on a mirror, with no reflection at its front, absorbs 0.5. With only the radiative loss of a perfect absorber with that gap, a film's efficiency would be 1.2%.", "The order of its spins splits polarisations that the given structure makes alike, so the spread of the onsets is unsure, and the birefringence may owe something to that order.", "The remaining notes are on the crystal's structure and ground state.", "The crystal lies 43 meV per atom above another structure of this formula, a measured one (COD 2002235) in space group P2/c."]}, "run_times": {"this_property": ["HSE06 single point with band energies (12 atoms, 60 k-points, bands at 3 k-points, spin-polarised): 21 s on 16 vCPUs (AMD EPYC).", "r²SCAN+U single point with independent-particle optics (12 atoms, 300 k-points, 107 bands, k·p interpolation between the k-points, spin-polarised): 36 s on 16 vCPUs (AMD EPYC).", "r²SCAN+U single point with independent-particle optics (12 atoms, 300 k-points, 1 k-point for the optics, 38 empty bands, spin-polarised): 20 s on 16 vCPUs (AMD EPYC).", "Together these used 21 vCPU-minutes."]}}